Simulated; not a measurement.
{"formula": "Ba2PaP3", "space_group": "C2/m", "property": "refractive index and optical absorption", "method": {"name": "r²SCAN+rVV10 by independent particles, moved to HSE06's gap, without excitons, local fields, phonons or spin–orbit coupling", "program": "dft", "known_error": "In our tests on 54 crystals with direct gaps over 1.2 eV, it missed the refractive index measured below the gap by 3% on average, while Abbe numbers were about a quarter too high, and absorption near the edge was often only half the measured."}, "notes": ["If p, d or f levels of Pa form a band edge, spin–orbit coupling mixes them, which can brighten a weak or forbidden transition, though not one that parity forbids, and can shrink the spread between polarisations. r²SCAN+rVV10 misplaces the f levels of Pa, so the transitions from or to them are unreliable.", "The onsets share the error of HSE06's gap. In our three tests on gaps that end in an empty f level, HSE06 without spin–orbit coupling lay 0 to 1.1 eV above the measured optical gap.", "Coordinates of k are in the reciprocal axes of the conventional cell.", "The remaining notes are on the crystal's structure and ground state.", "Few compounds of Pa have been made, so a missing competing phase is likelier than usual."], "caution": "The crystal's structure or ground state is in some doubt; see the notes after the results.", "values": {"refractive_index_at_long_wavelengths": 3.24, "electronic_permittivity": 10.5, "refractive_index_at_589_nm": 3.74, "refractive_index_at_589_nm_by_polarisation": {"along b": 3.62, "nearly perpendicular to the ab plane": 3.59, "at 7° from a": 3.99}, "birefringence_at_long_wavelengths": 0.123, "birefringence_at_589_nm": 0.397, "abbe_number": null, "onset_of_direct_absorption_at_1_per_μm_eV": 1.33, "onset_above_band_gap_eV": 0.17, "onset_of_direct_absorption_at_10_per_μm_eV": 1.54, "direct_absorption_at_589_nm_per_μm": 37, "efficiency_of_an_ideal_solar_cell_0.5_μm_thick_by_direct_absorption_percent": 27.8}, "structure": {"cell": {"a": 7.512, "b": 12.985, "c": 7.726, "beta": 108.99}, "sites": [["Ba", "2a", 0, 0, 0], ["Ba", "2d", 0, 0.5, 0.5], ["Ba", "4g", 0, 0.3403, 0], ["Pa", "4h", 0, 0.1676, 0.5], ["P", "4i", 0.1965, 0, 0.7049], ["P", "8j", 0.2435, 0.1862, 0.2914]], "relaxed_in": "r²SCAN+rVV10", "starting_structure": "a calculated one from the Alexandria database"}, "ground_state": {"method": "r²SCAN+rVV10", "program": "dft", "energy_above_hull_meV_per_atom": 0, "magnetic_order": "none"}, "notes_on_the_results": {"notes": ["Every transition is moved up by 0.30 eV, which makes the least direct gap 1.30 eV, as in HSE06. The band gap in HSE06 is 1.16 eV, and without phonons nothing is absorbed between the two.", "The transition across r²SCAN+rVV10's least direct gap, at the zone-boundary point k = (0, 1, 0), is weak: its Kane energy 2|p|²/m is 0.49 eV, as a mean over polarisations. The first transition at that point whose mean Kane energy is 1 eV or more lies 2.48 eV higher.", "Some polarisation reaches 1 per μm at 1.31 eV, and at 1.43 eV all of them do, a spread of 0.12 eV. The first polarisation lies at 36° from a and the last at 24° from c, 83° apart.", "Up to 8 eV, the mean ε₂, smoothed by 0.1 eV, has peaks of 12 at 2.1 eV, 8.5 at 3.4 eV and 7.4 at 6.8 eV.", "Light of 589 nm lies above the direct gap, so the index there is the real part of a complex one, which we haven't tested and which can change fast with the wavelength. The mean index doesn't rise from 656 nm to 486, where it is 4.06 and 2.86, so it has no Abbe number.", "Sunlight (AM1.5G) offers 41.8 mA/cm² above the band gap of 1.16 eV, of which a film 500 nm thick on a mirror, with no reflection at its front, absorbs 35.0 by direct transitions. With only the radiative loss of a perfect absorber with that gap, a film's efficiency would be 27.8%.", "The remaining notes are on the crystal's structure and ground state.", "At its size, the gap in r²SCAN+rVV10 is typically 20 to 40% too narrow, by our tests, and can be under half the real one."]}, "run_times": {"this_property": ["HSE06 single point with band energies (12 atoms, 45 k-points, bands at 9 k-points): 2.4 min on 16 vCPUs (AMD EPYC).", "r²SCAN+rVV10 single point with independent-particle optics (12 atoms, 100 k-points, 155 bands, k·p interpolation between the k-points): 34 s on 16 vCPUs (Intel Xeon).", "r²SCAN+rVV10 single point with independent-particle optics (12 atoms, 100 k-points, 1 k-point for the optics, 64 empty bands): 25 s on 16 vCPUs (Intel Xeon).", "Together these used 54 vCPU-minutes."]}}